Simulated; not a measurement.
{"formula": "Na4Np3PuTe8", "space_group": "R-3m", "property": "band gap", "method": {"name": "HSE06, without phonons or spin–orbit coupling", "program": "dft", "known_error": "We have no test on such magnets, and in our tests on four magnetic dioxides of actinides HSE06 missed the measured gap by 0.3 eV on average."}, "notes": ["Whether the gap is direct is left open, since the calculated cell is nearly 4 copies of a smaller one, whose bands it folds together.", "HSE06 with spin–orbit coupling isn't set up here for magnets.", "The remaining notes are on the crystal's structure and ground state.", "A partly filled 5f shell has several states in r²SCAN, and a calculation can end in one that is up to 0.1 eV per atom above the lowest, with another gap and another ranking of the magnetic orders.", "The ground state's moments on neptunium and plutonium are the spins alone, without the orbital moments that spin–orbit coupling brings. The real moments on neptunium and plutonium, and their order, may be quite different, or they may vanish.", "Spin–orbit coupling, which is left out, splits the 5f bands of neptunium and plutonium, and may change the band gap markedly.", "r²SCAN+rVV10 can choose the wrong magnetic order, or give one to a crystal that really has none."], "structure": {"cell": {"a": 9.021, "c": 22.207}, "sites": [["Na", "3a", 0, 0, 0], ["Na", "9e", 0.5, 0, 0], ["Np", "9d", 0.5, 0, 0.5], ["Pu", "3b", 0, 0, 0.5], ["Te", "6c", 0, 0, 0.2472], ["Te", "18h", 0.1669, 0.8331, 0.0863]], "relaxed_in": "r²SCAN+rVV10", "starting_structure": "a calculated one from the Alexandria database"}, "values": {"band_gap_eV": 1.26, "gap_type": null, "least_direct_gap_eV": null, "band_gap_with_spin_orbit_eV": null}, "ground_state": {"method": "r²SCAN+rVV10", "program": "dft", "energy_above_hull_meV_per_atom": 0, "band_gap_eV": 0.46, "magnetic_order": "ferromagnetic", "kind_of_order_is_decided_in_this_method": false}, "notes_on_the_results": {"notes": ["Spin–orbit coupling, which is left out, splits the 5f bands of neptunium and plutonium, and may change this gap markedly."]}, "run_times": {"this_property": ["HSE06 single point with band energies, with its SCF unconverged, 2 runs (16 atoms, 16 k-points, bands at 4 k-points, spin-polarised): 2.4 to 3.8 min each on 16 vCPUs (Intel Xeon).", "PBEsol+U single point, with its SCF unconverged (16 atoms, 9 k-points, spin-polarised): 11 min on 4 vCPUs (Intel Xeon).", "PBEsol+U single point, 2 runs (16 atoms, 9 k-points, spin-polarised): 25 s to 10 min each on 4 vCPUs (Intel Xeon).", "PBEsol+U search for the lowest filling of the orbitals (16 atoms, 9 k-points, spin-polarised, light settings): 10 min on 4 vCPUs (Intel Xeon).", "HSE06 single point with band energies (16 atoms, 16 k-points, bands at 4 k-points, spin-polarised): 15 min on 32 vCPUs (Intel Xeon).", "Together these used 12 vCPU-hours."]}}